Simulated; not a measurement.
{"material": "MnCu₂Al on 4H-SiC(000-1)", "family": "contacts to silicon carbide", "design": {"semiconductor": "4H-SiC", "face": "(000-1)", "contact": "MnCu2Al"}, "method": "Our DFT code. The contact is strained by up to 7% to fit the semiconductor's face, in up to eight orientations. For each, the learned potential PET-MAD searches where the two crystals end and how their outer atoms lie. Cells are ranked by its interface energy plus its energy for straining 1 nm of the contact. The lowest four, of those within 0.4 J/m² of the lowest, are relaxed in r²SCAN with PAW at 480 eV. Each alternates semiconductor and contact, with no vacuum and two interfaces, which are searched separately. Unless the face is polar, its barrier is the mean of the two. The electrostatic potential in the semiconductor's middle places the bulk's HSE06 band edges against r²SCAN's Fermi level, and the result is the mean over the cells. A cell's k-mesh is shifted to leave out the zone's centre and its other high-symmetry points, so that r²SCAN's narrow gap holds the Fermi level back less. VASP supplied the edges' small steps from the k-mesh to the true extrema, and the valence edge's rise by spin–orbit coupling.", "check_against_measurements": {"summary": "This method failed its comparison with measurements on such contacts. Against 8 published barriers of cleanly laid or reacted contacts on bare 6H-SiC, it was 0.39 eV off (root mean square), and 0.18 eV too high on average. Seven more, on oxygen-covered 3C-SiC, were 0.71 eV too low. Over all 15, the difference between two contacts was 0.51 eV off, which is worse than the 0.41 eV of predicting none, and had the right sign in only 12 of 23 pairs that differ by 0.2 eV or more. Most compounds, and interface energies, are unchecked. The calculated gaps are 0.11 to 0.14 eV under the measured ones in Hara's thesis (Kyoto University). So these values are this method's, and aren't known to be a real contact's.", "properties": {}}, "no_result": "1 of its 1 cells gave no result, as their electrons didn't reach self-consistency, their distances or energies were impossible, or their runs were lost.", "run_times": ["structure search with the learned potential PET-MAD (202 atoms): 937 s on 16 vCPUs (AMD EPYC)."]}